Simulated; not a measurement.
{"formula": "SrNiCu2", "space_group": "R-3m", "property": "electric field gradients and quadrupole couplings", "method": {"name": "r²SCAN", "program": "our DFT code", "known_error": "In our tests on 74 crystals, 83 quadrupole couplings of various elements lay typically 10% from the measured ones, and within 25% four times in five, though small ones can be far off."}, "notes": ["The gradients are for atoms at rest. Vzz is the tensor's principal value of largest size. A coupling is the size of eQVzz/h, for the isotope's tabulated quadrupole moment Q (Stone, IAEA, INDC(NDS)-0833, 2021).", "The gradient at Ni is less sure than the known error says. In our repeats of gradients over 0.3 × 10²¹ V/m² that passed our other checks, our DFT code's and VASP's sizes differed by over a quarter at 17 of 48 sites of Ni and 12 of 44 of Ir, against 4% of all others."], "caution": "Some of these results are doubtful; see the notes after them.", "values": {"sites": {"Sr": {"Vzz_1e21_V_per_m2": -9.19, "asymmetry": 0.0, "isotope": "87Sr", "quadrupole_coupling_size_MHz": 67.8, "highest_NQR_line_MHz": 11.3}, "Ni": {"Vzz_1e21_V_per_m2": 0.96, "asymmetry": 0.0, "isotope": "61Ni", "quadrupole_coupling_size_MHz": 3.77, "highest_NQR_line_MHz": 1.89}, "Cu": {"Vzz_1e21_V_per_m2": 5.37, "asymmetry": 0.0, "Vzz_axis": "along c", "isotope": "63Cu", "quadrupole_coupling_size_MHz": 28.6, "highest_NQR_line_MHz": 14.3}}}, "structure": {"cell": {"a": 4.117, "c": 15.572}, "sites": [["Sr", "3a", 0, 0, 0], ["Ni", "3b", 0, 0, 0.5], ["Cu", "6c", 0, 0, 0.1886]], "relaxed_in": "r²SCAN", "starting_structure": "a calculated one from the Alexandria database"}, "ground_state": {"method": "r²SCAN", "program": "our DFT code", "energy_above_hull_meV_per_atom": 19, "magnetic_order": "none"}, "notes_on_the_results": {"notes": ["By Löwdin's projections, Cu's d orbitals hold 9.75 electrons, and dxy + dx²−y² − (dxz + dyz)/2 − dz² is −0.04, with z along the axis of Vzz. These counts move charge from anions to cations, so they compare only between sites with like neighbours, and to about 0.03 electron. A positive imbalance makes Vzz more positive, but uneven p orbitals, which aren't counted, often outweigh it.", "At Sr and Ni, a coarser mesh of k-points may change the gradient by up to a quarter, or by 0.04 × 10²¹ V/m² where it is small.", "The remaining notes are on the crystal's structure and ground state.", "Another structure of this formula, one from Alexandria in space group R3m, lies 6 meV per atom below the crystal."]}, "run_times": {"this_property": ["Our DFT code, r²SCAN single point with electric field gradients (4 atoms, 15,680 k-points): 23 s on 16 vCPUs (AMD EPYC).", "Our DFT code, r²SCAN single point with electric field gradients (4 atoms, 5,600 k-points): 28 s on 4 vCPUs (AMD EPYC).", "Our DFT code, r²SCAN single point (4 atoms, 3,125 k-points): 25 s on 4 vCPUs (AMD EPYC).", "Together these used 9.7 vCPU-minutes."]}}